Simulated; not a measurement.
{"formula": "Ba2Pt6InAs", "space_group": "R-3m", "property": "Bader charges", "method": {"name": "r²SCAN, with Bader's analysis of the density", "program": "our DFT code", "known_error": "In our tests on over 100 crystals, our DFT code's and VASP's mean charges of an element differed by 0.01 e in the median, and by about 0.3 e at most, in perchlorates, where our DFT code's match a calculation with all the electrons."}, "notes": ["A Bader charge is not an oxidation state: in a salt it's usually smaller, and in an alloy it also counts how the atoms share the space.", "Our own script averages the atoms' charges, and gives any maximum of the density on a bond between two like atoms of a non-metal or metalloid to those atoms.", "Electrons between the atoms, as in an electride, count as an atom's unless the density has a maximum there.", "The values leave out spin–orbit coupling."], "values": {"mean_charges_e": {"Ba": 1.4, "Pt": -0.61, "In": 0.74, "As": 0.15}, "mean_basin_volumes_Å3": {"Ba": 27.2, "Pt": 23.7, "In": 18.4, "As": 16.0}}, "structure": {"cell": {"a": 6.738, "c": 17.609}, "sites": [["Ba", "6c", 0, 0, 0.2883], ["Pt", "18h", 0.1343, 0.8657, 0.1226], ["In", "3a", 0, 0, 0], ["As", "3b", 0, 0, 0.5]], "relaxed_in": "r²SCAN", "starting_structure": "a calculated one from the Alexandria database"}, "ground_state": {"method": "r²SCAN", "program": "our DFT code", "energy_above_hull_meV_per_atom": 73, "magnetic_order": "none"}, "run_times": {"this_property": ["Our DFT code, r²SCAN single point with Bader charges (10 atoms, 432 k-points): 39 s on 4 vCPUs (Intel Xeon)."]}}